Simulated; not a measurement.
{"material": "amorphous SiO₂/largely crystalline HfO₂ with an oxide layer of 75% Lu and 25% Ca", "family": "dipole layers between amorphous silica and largely crystalline hafnia", "design": {"dopant": "Ca", "codopant": "Lu", "share": 75}, "added_cations_1e14_per_cm2": {"Ca": 1.81, "Lu": 5.44}, "method": "Learned potentials made this structure. NEP89 quenched the two films, and PET-MAD relaxed them, and then, with every mass set to 25 u, melted the middle of the stack at 5000 K, held it at 3200 K for 4.5 ps, cooled it to 1400 K in 9 ps and then to 100 K, and relaxed it. r²SCAN at 500 eV (PAW, Γ point, dipole correction) then relaxed it for up to 12 steps, towards 0.12 eV/Å. Atoms tagged 0 stayed where the potentials put them, and those tagged 2 moved as one body. The undoped stacks' and crystalline oxides' values were calculated beforehand in the DFT code, with the same PAW files. A threshold shift is the vacuum step of a blank, which is the same stack with a layer of HfO₂, less this stack's.", "check_against_measurements": "This method missed its check: for six elements, differences between mean shifts were 0.32 V off, where 0.25 was allowed and predicting no change gives 0.44. That supports a large change's direction, and not its size. The other quantities are unchecked. No measured shift was compared for Ca. No measured shift was compared for Lu.", "limits": "There is no silicon channel, gate metal or fixed charge, and the layer was put at the interface by hand. The potentials have no explicit long-range electrostatics. PET-MAD's energies favour large dipoles more than r²SCAN's do, so it probably exaggerates differences between layers. The slab's free faces can set its gap. The melt's height is fixed by an assumed volume for each oxide, which the added thickness mostly repeats.", "note": "This is one small glass. Its step scatters from glass to glass by 0.6 to 1.2 V, depending on the layer, so only the mean of many is a prediction. A state's shares are as the DFT code divides it among the atoms, and another division would give other shares.", "zero_of_the_shifts": "The blank only adds HfO₂ to HfO₂, which should shift nothing, yet its vacuum step lies 0.26 ± 0.05 V from that of the stack with no layer, for an unknown cause. So the zero of these shifts is unsure by about that much, and those from the blank were mostly more negative than the measured ones.", "threshold_shift_of_all_cells_V": {"mean": -0.442, "standard_error": 0.078, "cells": 128, "mean_from_the_stack_with_no_layer": -0.178}, "r2SCAN": {"vacuum_step_hafnia_less_silica_eV": -1.424, "slab_gap_eV": 4.239, "highest_filled_state_shares": {"O": 0.89, "Si": 0.01, "Hf": 0.01, "Lu": 0.1, "Ca": 0.0}, "lowest_empty_state_shares": {"O": 0.47, "Si": 0.01, "Hf": 0.46, "Lu": 0.04, "Ca": 0.01}, "threshold_shift_V": -0.12, "largest_force_left_eV_per_angstrom": 1.252, "dopants": {"Ca": {"effective_coordination_number": 5.22, "oxygen_bond_angstrom": 2.392, "share_of_its_oxygens_on_Si": 0.64, "share_of_its_oxygens_on_Hf": 0.45}, "Lu": {"effective_coordination_number": 4.44, "oxygen_bond_angstrom": 2.157, "share_of_its_oxygens_on_Si": 0.71, "share_of_its_oxygens_on_Hf": 0.29}}, "Si_O_Si_bridges": 38, "oxygens_on_one_Si": 20, "O_O_bonds": 0}, "structure_from_the_learned_potentials": {"cell_angstrom": [10.5, 10.5, 29.0], "elements": "O Si Si Si O O O Si O O O O O O O Si O O Si Si O O Si O O Si O O Si O Si O Si O Si O O O Si O O O O O Si Si O O O Si O O O O Si O O Si O O O O O Si O Si O Si Si Si O O O O O Hf O Hf O O Hf Hf Hf Hf Hf O O O Hf O O O O Hf O Hf O O O O O O O O O O O O O Hf O Hf Hf O Hf Hf O O O O Hf Hf O O O Hf O O Hf O Hf Hf Hf O O O Hf O O O O Hf O O O Lu O Lu O O Lu Lu O Ca O O O O Ca Lu O Lu O", "tags": "1110101001101010110001001000111010000111111011110110101010000101001110101111211111112121212222212212122212221221222111112111222111222211221221211111111111111111111", "positions_angstrom": [[9.128, 6.824, 13.671], [5.576, 9.722, 9.996], [9.915, 6.034, 14.956], [6.634, 8.382, 7.537], [1.914, 1.048, 9.916], [3.826, 2.789, 8.852], [6.461, 10.289, 11.221], [9.465, 2.589, 8.304], [0.504, 2.255, 7.841], [7.026, 3.935, 14.877], [9.767, 7.896, 11.223], [0.215, 10.23, 7.798], [4.48, 2.823, 13.762], [9.564, 5.928, 6.117], [4.691, 0.549, 9.622], [0.152, 10.073, 6.163], [10.229, 3.098, 12.261], [7.027, 4.022, 11.412], [8.408, 1.641, 5.868], [4.251, 2.934, 7.312], [5.741, 6.997, 7.538], [4.451, 5.932, 15.932], [5.97, 5.375, 7.459], [7.142, 5.053, 6.396], [6.62, 6.57, 10.901], [5.689, 0.572, 6.13], [8.088, 7.968, 6.993], [10.138, 7.206, 8.428], [9.656, 1.813, 11.427], [10.261, 4.468, 14.583], [7.23, 5.214, 10.337], [8.391, 1.663, 7.502], [3.525, 1.628, 9.919], [6.766, 9.087, 8.979], [2.854, 0.858, 6.175], [1.548, 0.157, 5.503], [4.211, 0.313, 5.46], [10.491, 0.48, 11.566], [10.007, 6.745, 10.01], [5.085, 7.586, 13.688], [3.582, 2.321, 11.387], [0.045, 9.017, 13.63], [3.401, 5.587, 11.43], [4.683, 4.481, 7.013], [9.402, 8.202, 12.793], [1.991, 6.262, 11.674], [6.618, 7.299, 17.98], [9.388, 2.282, 9.889], [3.076, 2.492, 6.25], [3.579, 9.771, 16.413], [1.049, 6.343, 10.345], [6.43, 4.784, 8.895], [8.858, 5.611, 10.129], [9.149, 4.119, 7.908], [6.95, 3.344, 16.374], [2.651, 0.53, 7.786], [10.177, 7.751, 17.972], [9.586, 7.378, 6.894], [9.504, 0.503, 5.469], [8.792, 3.213, 5.469], [6.974, 1.133, 5.279], [4.468, 8.672, 10.418], [6.045, 9.573, 6.624], [3.216, 2.188, 12.977], [5.433, 1.809, 7.166], [8.686, 4.574, 6.414], [8.208, 1.461, 12.153], [7.371, 0.059, 12.482], [0.624, 3.973, 13.272], [1.196, 0.878, 8.419], [6.55, 0.683, 13.725], [10.424, 8.464, 5.997], [8.588, 2.537, 20.075], [4.828, 10.302, 19.582], [1.423, 2.54, 20.047], [8.487, 6.318, 18.143], [10.144, 1.178, 21.906], [3.148, 3.905, 19.53], [1.427, 5.059, 19.981], [5.412, 2.953, 16.79], [4.901, 1.356, 18.225], [10.155, 3.878, 19.623], [10.12, 9.099, 19.559], [6.627, 8.976, 19.459], [6.644, 4.957, 23.294], [8.739, 6.215, 16.07], [4.895, 8.909, 23.659], [10.278, 10.391, 17.773], [4.895, 7.541, 22.188], [4.629, 8.51, 16.378], [3.139, 3.707, 21.708], [6.643, 6.425, 21.9], [10.147, 3.706, 21.711], [10.143, 4.956, 23.297], [3.141, 1.177, 21.903], [8.471, 1.244, 18.4], [4.891, 3.66, 23.659], [1.396, 8.906, 23.66], [4.581, 0.548, 16.234], [10.142, 6.425, 21.904], [4.87, 7.817, 19.961], [1.396, 3.659, 23.671], [1.393, 0.848, 23.721], [8.393, 0.852, 23.72], [6.677, 2.101, 18.776], [8.39, 6.104, 23.718], [6.65, 3.704, 21.711], [4.894, 0.85, 23.713], [2.942, 7.682, 18.13], [4.894, 2.291, 22.188], [6.651, 8.954, 21.705], [1.346, 1.21, 18.485], [1.393, 7.54, 22.186], [1.392, 6.102, 23.718], [8.394, 7.543, 22.186], [1.33, 6.386, 18.481], [10.249, 5.184, 18.057], [1.37, 10.298, 19.884], [10.22, 2.407, 18.143], [2.87, 10.291, 17.838], [10.144, 10.203, 23.291], [3.156, 9.09, 19.625], [3.022, 2.408, 18.018], [8.444, 10.255, 19.76], [3.145, 6.426, 21.904], [6.646, 10.206, 23.29], [10.146, 8.955, 21.704], [8.251, 9.05, 15.671], [6.663, 3.907, 19.604], [8.399, 7.756, 19.898], [1.393, 2.293, 22.195], [8.396, 2.295, 22.193], [3.143, 10.202, 23.29], [8.399, 3.66, 23.67], [7.383, 4.417, 17.573], [8.352, 5.08, 19.792], [3.142, 4.955, 23.295], [6.647, 1.177, 21.901], [2.768, 0.666, 13.201], [4.895, 6.102, 23.721], [8.397, 8.909, 23.662], [4.62, 6.578, 17.81], [3.143, 8.954, 21.703], [4.715, 2.618, 20.035], [0.731, 6.867, 15.459], [6.766, 0.006, 15.755], [1.977, 3.138, 13.656], [3.319, 7.434, 14.72], [1.317, 7.762, 20.057], [7.804, 1.885, 16.428], [4.827, 7.09, 11.658], [10.331, 8.891, 15.947], [2.352, 9.308, 15.463], [3.647, 3.757, 15.793], [6.743, 10.308, 17.896], [8.082, 9.153, 12.838], [5.012, 5.059, 19.221], [1.079, 5.408, 12.721], [6.865, 7.109, 15.0], [6.529, 2.94, 13.098], [2.323, 7.702, 12.463], [1.538, 9.81, 12.304], [2.857, 5.143, 17.862]]}, "structure_after_r2SCAN": {"cell_angstrom": [10.5, 10.5, 29.0], "elements": "O Si Si Si O O O Si O O O O O O O Si O O Si Si O O Si O O Si O O Si O Si O Si O Si O O O Si O O O O O Si Si O O O Si O O O O Si O O Si O O O O O Si O Si O Si Si Si O O O O O Hf O Hf O O Hf Hf Hf Hf Hf O O O Hf O O O O Hf O Hf O O O O O O O O O O O O O Hf O Hf Hf O Hf Hf O O O O Hf Hf O O O Hf O O Hf O Hf Hf Hf O O O Hf O O O O Hf O O O Lu O Lu O O Lu Lu O Ca O O O O Ca Lu O Lu O", "tags": "1110101001101010110001001000111010000111111011110110101010000101001110101111211111112121212222212212122212221221222111112111222111222211221221211111111111111111111", "positions_angstrom": [[9.05, 6.305, 13.306], [5.36, 9.503, 9.803], [9.659, 5.594, 14.732], [6.634, 8.382, 7.537], [1.892, 1.095, 9.898], [3.826, 2.789, 8.852], [5.841, 9.648, 11.327], [9.465, 2.589, 8.304], [0.504, 2.255, 7.841], [6.623, 3.653, 14.448], [9.872, 7.646, 11.097], [0.215, 10.23, 7.798], [4.304, 2.444, 13.686], [9.564, 5.928, 6.117], [4.657, 0.43, 9.511], [0.152, 10.073, 6.163], [9.803, 2.538, 12.39], [7.061, 3.576, 11.213], [8.408, 1.641, 5.868], [4.251, 2.934, 7.312], [5.741, 6.997, 7.538], [4.143, 5.524, 15.505], [5.97, 5.375, 7.459], [7.142, 5.053, 6.396], [6.463, 6.066, 11.342], [5.689, 0.572, 6.13], [8.088, 7.968, 6.993], [10.138, 7.206, 8.428], [9.472, 1.362, 11.279], [10.176, 4.065, 14.434], [7.165, 4.954, 10.389], [8.391, 1.663, 7.502], [3.516, 1.54, 9.82], [6.766, 9.087, 8.979], [2.854, 0.858, 6.175], [1.548, 0.157, 5.503], [4.211, 0.313, 5.46], [10.466, 0.135, 11.484], [9.967, 6.515, 9.888], [4.88, 7.408, 13.361], [3.757, 2.177, 11.302], [-0.363, 8.656, 13.529], [3.344, 5.272, 11.204], [4.683, 4.481, 7.013], [9.201, 7.775, 12.565], [1.858, 5.776, 11.444], [6.087, 6.932, 17.549], [9.447, 2.152, 9.853], [3.076, 2.492, 6.25], [2.959, 9.508, 15.8], [0.942, 5.878, 10.114], [6.43, 4.784, 8.895], [8.704, 5.527, 10.105], [9.149, 4.119, 7.908], [6.46, 2.98, 15.923], [2.651, 0.53, 7.786], [9.578, 7.316, 17.549], [9.586, 7.378, 6.894], [9.504, 0.503, 5.469], [8.792, 3.213, 5.469], [6.974, 1.133, 5.279], [4.3, 8.361, 9.81], [6.045, 9.573, 6.624], [3.133, 1.825, 12.781], [5.433, 1.809, 7.166], [8.686, 4.574, 6.414], [7.927, 0.796, 11.571], [7.1, -0.473, 12.221], [0.409, 3.478, 13.097], [1.196, 0.878, 8.419], [6.498, 0.264, 13.523], [10.424, 8.464, 5.997], [8.084, 2.093, 19.537], [4.176, 9.847, 18.937], [0.881, 2.097, 19.525], [7.936, 5.89, 17.674], [9.592, 0.717, 21.364], [2.591, 3.44, 19.004], [0.904, 4.623, 19.385], [4.941, 2.642, 16.429], [4.445, 0.961, 17.693], [9.624, 3.447, 19.085], [9.543, 8.678, 19.083], [6.079, 8.555, 18.935], [6.092, 4.496, 22.752], [8.302, 5.752, 15.599], [4.344, 8.448, 23.117], [9.682, 9.973, 17.298], [4.344, 7.08, 21.646], [4.092, 8.31, 15.863], [2.588, 3.245, 21.167], [6.092, 5.964, 21.358], [9.596, 3.245, 21.17], [9.592, 4.494, 22.755], [2.59, 0.716, 21.361], [7.933, 0.822, 17.814], [4.339, 3.198, 23.117], [0.845, 8.444, 23.118], [3.937, 0.29, 15.728], [9.591, 5.964, 21.362], [4.308, 7.371, 19.439], [0.844, 3.198, 23.129], [0.841, 0.387, 23.179], [7.842, 0.391, 23.178], [6.175, 1.64, 18.358], [7.839, 5.642, 23.176], [6.099, 3.243, 21.169], [4.343, 0.389, 23.171], [2.484, 7.195, 17.563], [4.343, 1.83, 21.646], [6.1, 8.493, 21.163], [0.797, 0.781, 17.965], [0.842, 7.079, 21.644], [0.841, 5.641, 23.176], [7.843, 7.081, 21.644], [0.809, 5.945, 17.838], [9.684, 4.753, 17.545], [0.819, 9.868, 19.37], [9.703, 1.988, 17.597], [2.065, 9.742, 17.155], [9.592, 9.741, 22.75], [2.56, 8.618, 19.049], [2.484, 1.929, 17.502], [7.848, 9.808, 19.208], [2.594, 5.965, 21.362], [6.095, 9.744, 22.748], [9.594, 8.494, 21.162], [7.733, 8.486, 15.265], [6.15, 3.465, 19.1], [7.838, 7.322, 19.432], [0.842, 1.832, 21.653], [7.844, 1.834, 21.651], [2.591, 9.741, 22.748], [7.847, 3.199, 23.128], [6.866, 4.069, 17.119], [7.827, 4.652, 19.326], [2.591, 4.493, 22.753], [6.096, 0.715, 21.359], [2.808, 0.274, 12.764], [4.344, 5.641, 23.179], [7.846, 8.448, 23.12], [4.175, 6.092, 17.43], [2.592, 8.493, 21.162], [4.165, 2.158, 19.507], [0.39, 6.416, 15.42], [5.955, -0.989, 15.25], [1.772, 2.621, 13.43], [3.135, 7.034, 14.369], [0.796, 7.308, 19.479], [7.275, 1.551, 15.991], [4.602, 6.968, 11.301], [9.736, 8.478, 15.662], [1.972, 8.998, 14.63], [3.137, 3.359, 15.459], [6.157, 9.902, 17.331], [7.827, 8.6, 12.408], [4.476, 4.613, 18.803], [0.948, 4.801, 12.376], [6.608, 5.979, 13.938], [6.252, 2.417, 12.751], [2.096, 7.214, 12.276], [1.362, 9.344, 12.443], [2.377, 4.662, 17.322]]}, "run_times": ["melt and quench of 2 cells with the learned potential PET-MAD, 64 runs (163 atoms): 2,431 to 6,362 s each on 4 vCPUs (AMD EPYC, Intel Xeon).", "r²SCAN relaxation, 128 runs (163 atoms): 152 to 1,458 s each on 16 vCPUs (AMD EPYC, Intel Xeon).", "HSE06 single point, 4 runs (163 atoms): 861 to 1,273 s each on 16 vCPUs (AMD EPYC, Intel Xeon)."]}